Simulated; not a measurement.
{"material": "amorphous SiO₂/largely crystalline HfO₂ with an oxide layer of 50% Al and 50% P", "family": "dipole layers between amorphous silica and largely crystalline hafnia", "design": {"dopant": "P", "codopant": "Al", "share": 50}, "added_cations_1e14_per_cm2": {"Al": 3.63, "P": 3.63}, "method": "Learned potentials made this structure. NEP89 quenched the two films, and PET-MAD relaxed them, and then, with every mass set to 25 u, melted the middle of the stack at 5000 K, held it at 3200 K for 4.5 ps, cooled it to 1400 K in 9 ps and then to 100 K, and relaxed it. r²SCAN at 500 eV (PAW, Γ point, dipole correction) then relaxed it for up to 12 steps, towards 0.12 eV/Å. Atoms tagged 0 stayed where the potentials put them, and those tagged 2 moved as one body. The undoped stacks' and crystalline oxides' values were calculated beforehand in the DFT code, with the same PAW files. A threshold shift is the vacuum step of a blank, which is the same stack with a layer of HfO₂, less this stack's. In trials with P alone, no chain of bonds joined the silica to the hafnia in 3 of 16 cells. The shift of such a cell is that of two separate faces with the oxide between them, and not of a bonded gate stack.", "check_against_measurements": "This method missed its check: for six elements, differences between mean shifts were 0.32 V off, where 0.25 was allowed and predicting no change gives 0.44. That supports a large change's direction, and not its size. The other quantities are unchecked. Measured with Al alone, in other stacks: +40 mV for each 10¹⁴/cm² (Suarez-Segovia et al., IEEE Electron Device Letters), and +0.12 V for 0.56 nm of its oxide (Zheng et al., IEEE Transactions on Electron Devices, 2022). No measured shift was compared for P.", "limits": "There is no silicon channel, gate metal or fixed charge, and the layer was put at the interface by hand. The potentials have no explicit long-range electrostatics. PET-MAD's energies favour large dipoles more than r²SCAN's do, so it probably exaggerates differences between layers. The slab's free faces can set its gap. The melt's height is fixed by an assumed volume for each oxide, which the added thickness mostly repeats.", "note": "This is one small glass. Its step scatters from glass to glass by 0.6 to 1.2 V, depending on the layer, so only the mean of many is a prediction. A state's shares are as the DFT code divides it among the atoms, and another division would give other shares.", "zero_of_the_shifts": "The blank only adds HfO₂ to HfO₂, which should shift nothing, yet its vacuum step lies 0.26 ± 0.05 V from that of the stack with no layer, for an unknown cause. So the zero of these shifts is unsure by about that much, and those from the blank were mostly more negative than the measured ones. This layer's mean shift is negative from the blank and positive from the stack with no layer, so the calculation doesn't show which way it moves a threshold.", "threshold_shift_of_all_cells_V": {"mean": -0.025, "standard_error": 0.11, "cells": 124, "mean_from_the_stack_with_no_layer": 0.246}, "r2SCAN": {"vacuum_step_hafnia_less_silica_eV": 0.314, "slab_gap_eV": 3.986, "highest_filled_state_shares": {"Si": 0.0, "O": 0.94, "Hf": 0.06, "Al": 0.0, "P": 0.0}, "lowest_empty_state_shares": {"Si": 0.32, "O": 0.68, "Hf": 0.0, "Al": 0.0, "P": 0.0}, "threshold_shift_V": -1.842, "largest_force_left_eV_per_angstrom": 0.095, "dopants": {"Al": {"effective_coordination_number": 4.25, "oxygen_bond_angstrom": 1.817, "share_of_its_oxygens_on_Si": 0.2, "share_of_its_oxygens_on_Hf": 0.27}, "P": {"effective_coordination_number": 3.96, "oxygen_bond_angstrom": 1.536, "share_of_its_oxygens_on_Si": 0.12, "share_of_its_oxygens_on_Hf": 0.44}}, "Si_O_Si_bridges": 46, "oxygens_on_one_Si": 4, "O_O_bonds": 0}, "structure_from_the_learned_potentials": {"cell_angstrom": [10.5, 10.5, 29.0], "elements": "Si O O O O O O O O O Si O Si O O Si Si Si O O O O Si O O O O O Si O O Si O O O Si Si O O O O O O O O Si O Si O O Si Si Si O Si Si Si Si O O Si O O Si O O O Si O O Si O O O Hf Hf Hf O O Hf Hf O O O O Hf O O O Hf O O Hf O O O Hf O O Hf Hf Hf O Hf O O O O Hf O Hf O O O Hf Hf O O O O Hf O Hf O Hf O O O O Hf O O O O O O O Hf O O O O Hf Hf Al O Al P P Al O O O O O O O P O O Al O O O P O O O", "tags": "101111111000101100001001001001001111110001001000101111111000110011000111211211111111222211121212121221211221222221112122212122121222112111211222111111111111111111111111", "positions_angstrom": [[6.838, 4.375, 11.416], [1.604, 3.578, 8.447], [8.862, 1.498, 9.715], [0.4, 3.007, 10.928], [7.935, 5.499, 11.743], [8.121, 9.563, 9.482], [7.312, 0.33, 11.594], [6.138, 4.624, 9.956], [5.608, 9.297, 10.287], [5.848, 6.997, 8.81], [1.526, 3.075, 6.914], [8.261, 9.441, 5.183], [8.324, 1.556, 11.272], [1.726, 1.472, 6.849], [9.962, 7.109, 11.761], [0.722, 8.117, 11.809], [8.939, 3.014, 5.829], [4.393, 4.19, 6.856], [9.164, 0.213, 7.306], [5.529, 4.785, 5.798], [4.355, 0.991, 10.66], [5.599, 0.946, 6.012], [9.341, 0.075, 5.688], [0.629, 8.934, 10.386], [7.541, 5.536, 7.367], [2.897, 3.779, 6.251], [3.56, 2.095, 13.18], [0.413, 10.182, 5.427], [8.28, 0.438, 8.627], [1.114, 8.635, 13.237], [4.138, 5.215, 8.089], [7.196, 8.347, 5.815], [2.151, 7.154, 11.717], [7.553, 8.131, 11.591], [2.991, 3.103, 10.691], [0.558, 1.94, 12.163], [1.739, 8.878, 9.169], [5.661, 4.51, 12.516], [1.435, 9.415, 7.667], [3.192, 10.084, 5.778], [8.231, 4.339, 5.126], [9.577, 1.337, 12.276], [5.116, 2.912, 7.552], [6.744, 0.899, 8.341], [8.446, 6.749, 9.523], [7.1, 5.345, 5.808], [7.702, 2.66, 6.853], [7.386, 6.855, 8.311], [2.982, 9.547, 9.915], [7.171, 6.848, 5.128], [1.598, 3.645, 10.06], [5.074, 5.674, 9.328], [3.25, 1.756, 11.586], [7.517, 2.933, 11.494], [4.428, 10.18, 9.657], [8.49, 6.884, 11.147], [7.134, 9.452, 10.774], [1.708, 10.411, 6.41], [7.702, 8.119, 7.345], [9.097, 1.572, 5.037], [2.445, 2.426, 14.391], [10.342, 7.395, 16.145], [4.488, 10.1, 8.007], [6.295, 1.896, 7.15], [2.122, 7.306, 9.01], [1.798, 0.98, 11.676], [5.653, 8.899, 5.833], [4.717, 10.113, 6.398], [10.487, 3.394, 6.34], [1.444, 5.209, 10.331], [2.483, 6.394, 10.281], [4.034, 6.077, 10.48], [4.641, 6.034, 23.962], [3.729, 8.246, 18.8], [4.801, 6.407, 18.49], [6.08, 9.537, 22.436], [7.498, 1.82, 16.723], [8.751, 7.704, 18.039], [8.461, 3.304, 15.68], [7.9, 0.941, 19.825], [2.214, 7.682, 19.902], [1.652, 0.302, 17.718], [6.523, 2.527, 20.395], [5.68, 2.29, 16.438], [2.2, 6.036, 23.911], [0.83, 2.536, 22.43], [9.892, 9.536, 23.962], [4.965, 0.787, 22.144], [1.262, 5.065, 17.862], [4.443, 3.771, 16.794], [3.416, 5.928, 19.881], [10.214, 7.786, 22.148], [5.112, 9.818, 18.6], [4.966, 7.785, 22.149], [6.131, 6.096, 20.234], [10.216, 4.287, 22.146], [10.103, 9.592, 18.537], [2.2, 2.537, 23.904], [8.63, 5.864, 19.853], [8.746, 4.285, 23.539], [6.083, 2.536, 22.44], [7.252, 4.251, 19.597], [9.892, 6.036, 23.962], [7.481, 7.734, 19.762], [1.895, 6.63, 14.831], [4.965, 4.285, 22.148], [2.241, 0.784, 21.949], [8.088, 2.679, 18.528], [0.831, 6.037, 22.436], [2.2, 9.54, 23.909], [3.493, 4.284, 23.536], [7.45, 2.539, 23.918], [7.493, 4.282, 21.955], [6.819, 0.412, 18.183], [2.196, 4.321, 19.564], [10.172, 6.211, 18.567], [7.493, 0.792, 21.955], [0.896, 6.002, 20.277], [7.492, 7.786, 21.954], [4.64, 9.535, 23.96], [3.494, 0.784, 23.534], [9.905, 0.911, 19.321], [6.08, 6.035, 22.438], [5.876, 4.637, 18.11], [3.494, 7.784, 23.538], [7.45, 9.54, 23.909], [6.197, 9.463, 20.328], [2.243, 4.288, 21.95], [3.328, 3.207, 18.413], [8.745, 7.786, 23.538], [9.894, 2.535, 23.959], [10.214, 0.786, 22.144], [0.823, 7.907, 18.515], [4.635, 6.69, 13.523], [4.641, 2.534, 23.963], [1.266, 2.664, 20.29], [1.211, 9.581, 20.278], [2.007, 0.886, 19.743], [7.45, 6.037, 23.911], [8.704, 9.376, 19.939], [3.646, 5.698, 16.981], [2.243, 7.786, 21.954], [0.83, 9.536, 22.434], [8.746, 0.786, 23.539], [0.803, 8.274, 14.972], [7.866, 0.646, 15.036], [8.624, 7.331, 16.244], [8.727, 9.963, 15.46], [4.724, 5.132, 13.589], [2.821, 6.589, 13.374], [4.01, 10.349, 16.873], [3.251, 4.84, 13.152], [2.033, 9.21, 15.849], [7.826, 8.712, 15.559], [9.985, 9.66, 14.695], [6.146, 7.901, 18.203], [9.063, 4.902, 17.488], [9.128, 4.64, 15.955], [9.168, 10.411, 16.915], [2.652, 3.642, 15.489], [1.746, 5.243, 16.058], [5.148, 4.569, 14.913], [8.264, 5.81, 15.402], [1.029, 2.553, 13.596], [2.559, 10.475, 16.467], [0.08, 4.652, 15.493], [2.427, 1.125, 15.415], [3.865, 0.483, 19.586]]}, "structure_after_r2SCAN": {"cell_angstrom": [10.5, 10.5, 29.0], "elements": "Si O O O O O O O O O Si O Si O O Si Si Si O O O O Si O O O O O Si O O Si O O O Si Si O O O O O O O O Si O Si O O Si Si Si O Si Si Si Si O O Si O O Si O O O Si O O Si O O O Hf Hf Hf O O Hf Hf O O O O Hf O O O Hf O O Hf O O O Hf O O Hf Hf Hf O Hf O O O O Hf O Hf O O O Hf Hf O O O O Hf O Hf O Hf O O O O Hf O O O O O O O Hf O O O O Hf Hf Al O Al P P Al O O O O O O O P O O Al O O O P O O O", "tags": "101111111000101100001001001001001111110001001000101111111000110011000111211211111111222211121212121221211221222221112122212122121222112111211222111111111111111111111111", "positions_angstrom": [[6.79, 4.398, 11.412], [1.604, 3.578, 8.447], [8.806, 1.516, 9.714], [0.296, 3.027, 10.74], [7.945, 5.471, 11.707], [8.096, 9.562, 9.478], [7.274, 0.318, 11.584], [6.106, 4.633, 9.942], [5.562, 9.317, 10.289], [5.848, 6.997, 8.81], [1.526, 3.075, 6.914], [8.261, 9.441, 5.183], [8.243, 1.574, 11.267], [1.726, 1.472, 6.849], [9.927, 7.151, 11.718], [0.63, 8.219, 11.709], [8.939, 3.014, 5.829], [4.393, 4.19, 6.856], [9.164, 0.213, 7.306], [5.529, 4.785, 5.798], [4.291, 1.038, 10.618], [5.599, 0.946, 6.012], [9.341, 0.075, 5.688], [0.537, 8.978, 10.266], [7.541, 5.536, 7.367], [2.897, 3.779, 6.251], [3.479, 2.236, 13.111], [0.413, 10.182, 5.427], [8.28, 0.438, 8.627], [0.956, 8.894, 13.068], [4.138, 5.215, 8.089], [7.196, 8.347, 5.815], [2.082, 7.29, 11.653], [7.485, 8.103, 11.558], [2.947, 3.179, 10.661], [0.475, 2.041, 12.028], [1.721, 8.883, 9.147], [5.602, 4.663, 12.469], [1.435, 9.415, 7.667], [3.192, 10.084, 5.778], [8.231, 4.339, 5.126], [9.526, 1.398, 12.228], [5.116, 2.912, 7.552], [6.744, 0.899, 8.341], [8.449, 6.75, 9.508], [7.1, 5.345, 5.808], [7.702, 2.66, 6.853], [7.386, 6.855, 8.311], [2.95, 9.554, 9.913], [7.171, 6.848, 5.128], [1.559, 3.71, 10.033], [5.049, 5.694, 9.334], [3.193, 1.826, 11.542], [7.395, 2.924, 11.497], [4.39, 10.202, 9.658], [8.457, 6.878, 11.133], [7.093, 9.447, 10.762], [1.708, 10.411, 6.41], [7.702, 8.119, 7.345], [9.097, 1.572, 5.037], [2.28, 2.65, 14.211], [10.043, 7.624, 15.876], [4.488, 10.1, 8.007], [6.295, 1.896, 7.15], [2.109, 7.319, 8.975], [1.73, 1.066, 11.608], [5.653, 8.899, 5.833], [4.717, 10.113, 6.398], [10.487, 3.394, 6.34], [1.405, 5.267, 10.333], [2.45, 6.444, 10.276], [4.001, 6.134, 10.464], [4.291, 6.479, 23.608], [3.414, 8.635, 18.447], [4.471, 6.807, 18.17], [5.73, 9.982, 22.082], [7.252, 2.149, 16.388], [8.425, 8.121, 17.679], [8.161, 3.659, 15.332], [7.591, 1.365, 19.497], [1.889, 8.119, 19.559], [1.333, 0.62, 17.416], [6.202, 2.959, 20.037], [5.4, 2.561, 16.194], [1.85, 6.481, 23.557], [0.48, 2.981, 22.076], [9.542, 9.981, 23.608], [4.615, 1.232, 21.79], [0.915, 5.373, 17.582], [4.188, 4.028, 16.664], [3.086, 6.354, 19.554], [9.864, 8.231, 21.794], [4.811, 10.206, 18.269], [4.616, 8.23, 21.795], [5.808, 6.53, 19.88], [9.866, 4.732, 21.792], [9.788, 10.0, 18.229], [1.85, 2.981, 23.55], [8.324, 6.29, 19.484], [8.396, 4.73, 23.185], [5.733, 2.981, 22.086], [6.97, 4.667, 19.265], [9.542, 6.48, 23.608], [7.166, 8.152, 19.41], [1.675, 6.859, 14.63], [4.615, 4.73, 21.794], [1.891, 1.229, 21.594], [7.785, 3.09, 18.172], [0.481, 6.482, 22.082], [1.85, 9.985, 23.555], [3.143, 4.728, 23.182], [7.1, 2.984, 23.564], [7.143, 4.726, 21.601], [6.542, 0.784, 17.867], [1.863, 4.732, 19.312], [9.869, 6.619, 18.181], [7.143, 1.236, 21.601], [0.568, 6.445, 19.926], [7.142, 8.231, 21.6], [4.29, 9.98, 23.606], [3.144, 1.229, 23.18], [9.578, 1.332, 18.946], [5.73, 6.48, 22.084], [5.564, 5.024, 17.824], [3.144, 8.229, 23.183], [7.1, 9.984, 23.555], [5.87, 9.867, 19.98], [1.893, 4.732, 21.596], [2.995, 3.501, 18.25], [8.395, 8.23, 23.184], [9.544, 2.979, 23.605], [9.864, 1.23, 21.79], [0.507, 8.315, 18.165], [4.553, 6.89, 13.404], [4.291, 2.978, 23.608], [0.876, 3.091, 19.964], [0.881, 10.015, 19.918], [1.7, 1.335, 19.41], [7.1, 6.482, 23.557], [8.395, 9.787, 19.624], [3.298, 5.948, 16.714], [1.893, 8.23, 21.6], [0.48, 9.981, 22.08], [8.396, 1.23, 23.184], [0.564, 8.51, 14.773], [7.629, 0.974, 14.644], [8.31, 7.638, 15.896], [8.457, 10.289, 15.126], [4.649, 5.333, 13.498], [2.744, 6.767, 13.302], [3.715, 10.714, 16.544], [3.183, 5.027, 13.047], [1.787, 9.403, 15.673], [7.549, 9.041, 15.197], [9.752, 9.923, 14.449], [5.827, 8.293, 17.846], [8.689, 5.361, 17.084], [8.855, 4.993, 15.576], [8.834, 10.794, 16.578], [2.446, 3.841, 15.317], [1.514, 5.477, 15.846], [5.03, 4.824, 14.842], [8.048, 6.153, 14.913], [0.935, 2.874, 13.333], [2.244, 10.733, 16.204], [-0.168, 4.918, 15.203], [2.016, 1.3, 15.096], [3.537, 0.841, 19.247]]}, "run_times": ["melt and quench of 2 cells with the learned potential PET-MAD, 64 runs (168 atoms): 2,604 to 7,128 s each on 4 vCPUs (AMD EPYC, Intel Xeon).", "r²SCAN relaxation, 127 runs (168 atoms): 114 to 1,436 s each on 16 vCPUs (AMD EPYC, Intel Xeon).", "HSE06 single point, 4 runs (168 atoms): 409 to 771 s each on 16 vCPUs (AMD EPYC, Intel Xeon)."]}